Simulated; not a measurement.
{"material": "amorphous SiO₂/largely crystalline HfO₂ with an oxide layer of 75% Ti and 25% Mo", "family": "dipole layers between amorphous silica and largely crystalline hafnia", "design": {"dopant": "Ti", "codopant": "Mo", "share": 25}, "added_cations_1e14_per_cm2": {"Mo": 1.81, "Ti": 5.44}, "method": "Learned potentials made this structure. NEP89 quenched the two films, and PET-MAD relaxed them, and then, with every mass set to 25 u, melted the middle of the stack at 5000 K, held it at 3200 K for 4.5 ps, cooled it to 1400 K in 9 ps and then to 100 K, and relaxed it. r²SCAN at 500 eV (PAW, Γ point, dipole correction) then relaxed it for up to 12 steps, towards 0.12 eV/Å. Atoms tagged 0 stayed where the potentials put them, and those tagged 2 moved as one body. The undoped stacks' and crystalline oxides' values were calculated beforehand in the DFT code, with the same PAW files. A threshold shift is the vacuum step of a blank, which is the same stack with a layer of HfO₂, less this stack's.", "check_against_measurements": "This method missed its check: for six elements, differences between mean shifts were 0.32 V off, where 0.25 was allowed and predicting no change gives 0.44. That supports a large change's direction, and not its size. The other quantities are unchecked. No measured shift was compared for Mo. Measured with Ti alone, in other stacks: about +0.25 V for 1 nm of its oxide (Maeng et al., Applied Physics Letters 96, 082905, 2010).", "limits": "There is no silicon channel, gate metal or fixed charge, and the layer was put at the interface by hand. The potentials have no explicit long-range electrostatics. PET-MAD's energies favour large dipoles more than r²SCAN's do, so it probably exaggerates differences between layers. The slab's free faces can set its gap. The melt's height is fixed by an assumed volume for each oxide, which the added thickness mostly repeats.", "note": "This is one small glass. Its step scatters from glass to glass by 0.6 to 1.2 V, depending on the layer, so only the mean of many is a prediction. A state's shares are as the DFT code divides it among the atoms, and another division would give other shares.", "zero_of_the_shifts": "The blank only adds HfO₂ to HfO₂, which should shift nothing, yet its vacuum step lies 0.26 ± 0.05 V from that of the stack with no layer, for an unknown cause. So the zero of these shifts is unsure by about that much, and those from the blank were mostly more negative than the measured ones. This layer's mean shift is negative from the blank and positive from the stack with no layer, so the calculation doesn't show which way it moves a threshold.", "threshold_shift_of_all_cells_V": {"mean": -0.128, "standard_error": 0.061, "cells": 125, "mean_from_the_stack_with_no_layer": 0.131}, "r2SCAN": {"vacuum_step_hafnia_less_silica_eV": -1.127, "slab_gap_eV": 2.516, "highest_filled_state_shares": {"O": 0.95, "Si": 0.0, "Hf": 0.04, "Ti": 0.01, "Mo": 0.0}, "lowest_empty_state_shares": {"O": 0.4, "Si": 0.02, "Hf": 0.0, "Ti": 0.03, "Mo": 0.55}, "threshold_shift_V": -0.553, "largest_force_left_eV_per_angstrom": 0.116, "dopants": {"Mo": {"effective_coordination_number": 3.91, "oxygen_bond_angstrom": 1.778, "share_of_its_oxygens_on_Si": 0.25, "share_of_its_oxygens_on_Hf": 0.38}, "Ti": {"effective_coordination_number": 4.07, "oxygen_bond_angstrom": 1.839, "share_of_its_oxygens_on_Si": 0.27, "share_of_its_oxygens_on_Hf": 0.55}}, "Si_O_Si_bridges": 44, "oxygens_on_one_Si": 8, "O_O_bonds": 0}, "structure_from_the_learned_potentials": {"cell_angstrom": [10.5, 10.5, 30.0], "elements": "O O Si O O Si O Si Si O O O Si O O O O O O O O O O Si O O O O O Si Si O Si Si O O O O Si O O O O Si Si O Si Si Si O O Si Si O Si O O O Si O O O Si O Si O O Si O O O Si O O Hf O O O Hf O Hf O O O O O O Hf O O Hf O O O O O Hf O Hf O Hf O Hf O Hf Hf O Hf Hf Hf O Hf O O Hf O O Hf O Hf O Hf O O O O O O O O Hf Hf O Hf O O O O Hf O Hf O O O O Ti Ti O O O O Mo O O O O Ti O O O O Ti O O Mo Ti Ti O O O", "tags": "10111001000001111011110001100110010111100010001010000010110100100001101012122121121112211211112112221122221222212121212211221221111211122221121211111111111111111111111111", "positions_angstrom": [[6.626, 6.646, 11.076], [4.267, 9.809, 9.07], [2.712, 0.867, 12.366], [6.94, 2.246, 17.035], [10.47, 8.866, 12.575], [1.011, 0.326, 7.023], [6.202, 9.382, 7.15], [7.012, 10.102, 12.361], [4.406, 6.244, 7.492], [1.91, 1.123, 5.921], [3.037, 5.492, 7.882], [6.726, 3.792, 5.462], [10.164, 8.204, 6.91], [1.17, 6.538, 10.166], [9.791, 0.21, 10.717], [7.339, 0.899, 11.438], [1.093, 0.786, 12.369], [7.624, 4.59, 7.88], [1.672, 9.405, 10.585], [9.239, 2.457, 12.161], [4.82, 3.538, 18.162], [3.17, 0.907, 10.771], [8.337, 10.475, 8.14], [10.288, 6.881, 9.452], [7.386, 8.302, 9.189], [1.924, 4.039, 9.649], [7.821, 8.849, 11.751], [5.408, 3.419, 7.744], [9.9, 5.67, 8.446], [4.445, 9.126, 13.33], [6.491, 5.144, 11.592], [10.489, 1.35, 7.728], [3.357, 1.663, 6.448], [1.878, 5.223, 10.758], [8.288, 2.269, 6.808], [1.105, 4.688, 12.078], [3.336, 5.772, 11.213], [10.446, 4.053, 20.762], [7.737, 7.724, 10.637], [9.252, 4.658, 5.958], [2.946, 2.609, 7.729], [0.332, 9.541, 6.297], [2.919, 5.473, 13.812], [2.288, 4.052, 8.057], [7.985, 3.82, 6.49], [8.599, 2.178, 9.444], [8.765, 1.444, 10.912], [4.647, 9.438, 7.529], [2.764, 10.241, 9.662], [0.233, 6.815, 6.275], [1.908, 10.267, 8.247], [6.268, 4.406, 8.733], [8.918, 1.454, 8.047], [4.84, 5.424, 6.126], [1.336, 5.074, 13.658], [10.433, 8.205, 8.524], [4.284, 7.544, 13.026], [6.44, 4.102, 10.328], [7.622, 9.087, 7.804], [9.165, 6.989, 10.588], [4.16, 0.255, 6.676], [5.475, 5.844, 8.7], [0.496, 9.997, 11.575], [4.175, 7.852, 7.282], [10.364, 5.351, 6.914], [8.543, 8.26, 6.751], [1.026, 4.237, 7.056], [3.955, 6.006, 12.694], [0.342, 6.285, 14.04], [4.233, 2.712, 5.532], [5.037, 9.362, 14.83], [5.255, 3.833, 6.147], [7.83, 4.822, 12.516], [6.676, 0.735, 24.478], [4.696, 2.411, 19.936], [6.679, 4.235, 24.488], [1.425, 0.733, 24.478], [4.78, 0.714, 20.998], [2.72, 9.476, 24.109], [0.537, 9.041, 15.398], [6.428, 5.916, 20.309], [9.446, 2.483, 22.718], [3.64, 6.162, 17.348], [4.635, 1.499, 15.773], [7.4, 10.232, 13.91], [9.117, 7.735, 24.53], [6.724, 5.982, 22.526], [4.531, 10.077, 16.795], [2.72, 3.102, 19.548], [6.721, 9.485, 22.521], [2.487, 4.518, 17.927], [1.242, 0.609, 18.654], [4.63, 8.489, 18.131], [3.204, 3.513, 16.264], [6.725, 2.492, 22.524], [8.051, 4.701, 20.377], [8.216, 2.848, 20.737], [1.473, 5.979, 22.526], [2.723, 2.479, 24.112], [6.677, 7.736, 24.479], [8.029, 8.898, 20.76], [5.328, 4.204, 20.84], [7.972, 9.482, 24.104], [4.193, 9.478, 22.718], [0.059, 0.733, 23.004], [7.973, 2.481, 24.108], [6.261, 5.935, 18.364], [7.973, 5.982, 24.111], [2.721, 5.977, 24.113], [0.058, 7.732, 23.005], [3.866, 7.729, 24.536], [0.807, 2.301, 19.645], [3.871, 4.228, 24.538], [8.139, 7.092, 20.089], [5.307, 7.73, 23.008], [10.413, 7.818, 20.861], [4.195, 5.98, 22.725], [10.035, 5.912, 19.882], [1.424, 7.729, 24.481], [0.062, 4.232, 23.009], [0.706, 3.403, 17.829], [0.789, 9.564, 20.057], [9.117, 0.73, 24.529], [9.444, 9.483, 22.713], [1.538, 6.046, 19.103], [3.865, 0.724, 24.531], [1.475, 2.489, 22.525], [9.195, 9.94, 19.611], [0.325, 0.834, 20.992], [9.487, 0.265, 17.041], [2.533, 7.796, 18.128], [5.312, 4.232, 23.012], [6.762, 9.804, 19.546], [7.968, 0.606, 18.303], [3.155, 2.082, 13.322], [4.197, 2.482, 22.725], [1.471, 9.48, 22.522], [9.12, 4.23, 24.532], [5.306, 0.73, 23.006], [1.074, 3.711, 14.515], [4.736, 9.48, 19.916], [1.428, 4.232, 24.486], [5.554, 7.761, 20.862], [9.445, 5.982, 22.722], [0.692, 8.652, 18.202], [0.718, 10.23, 16.845], [7.059, 9.014, 15.302], [1.185, 5.53, 16.556], [6.777, 10.012, 16.819], [5.446, 9.763, 12.227], [9.441, 5.465, 18.024], [5.4, 2.935, 16.564], [4.527, 0.68, 18.507], [9.229, 2.101, 19.213], [8.559, 8.053, 14.899], [5.753, 4.514, 15.78], [5.452, 6.158, 16.824], [2.745, 8.83, 19.892], [6.757, 2.03, 19.686], [9.044, 3.949, 15.083], [5.293, 5.078, 12.66], [10.233, 8.049, 14.21], [1.521, 1.16, 15.82], [3.091, 9.944, 13.097], [8.383, 3.409, 13.529], [2.378, 2.452, 15.002], [10.265, 4.573, 16.71], [2.696, 9.344, 16.777], [6.198, 7.383, 15.844], [6.996, 2.572, 13.929]]}, "structure_after_r2SCAN": {"cell_angstrom": [10.5, 10.5, 30.0], "elements": "O O Si O O Si O Si Si O O O Si O O O O O O O O O O Si O O O O O Si Si O Si Si O O O O Si O O O O Si Si O Si Si Si O O Si Si O Si O O O Si O O O Si O Si O O Si O O O Si O O Hf O O O Hf O Hf O O O O O O Hf O O Hf O O O O O Hf O Hf O Hf O Hf O Hf Hf O Hf Hf Hf O Hf O O Hf O O Hf O Hf O Hf O O O O O O O O Hf Hf O Hf O O O O Hf O Hf O O O O Ti Ti O O O O Mo O O O O Ti O O O O Ti O O Mo Ti Ti O O O", "tags": "10111001000001111011110001100110010111100010001010000010110100100001101012122121121112211211112112221122221222212121212211221221111211122221121211111111111111111111111111", "positions_angstrom": [[6.623, 6.638, 11.074], [4.267, 9.809, 9.07], [2.747, 0.864, 12.301], [7.302, 2.054, 16.744], [10.556, 8.722, 12.427], [1.011, 0.326, 7.023], [6.202, 9.382, 7.15], [7.058, 10.095, 12.266], [4.406, 6.244, 7.492], [1.91, 1.123, 5.921], [3.037, 5.492, 7.882], [6.726, 3.792, 5.462], [10.164, 8.204, 6.91], [1.156, 6.51, 10.187], [9.851, 0.186, 10.682], [7.375, 0.88, 11.34], [1.131, 0.71, 12.376], [7.624, 4.59, 7.88], [1.742, 9.369, 10.557], [9.302, 2.413, 12.118], [5.245, 3.296, 17.921], [3.142, 0.95, 10.697], [8.337, 10.475, 8.14], [10.288, 6.881, 9.452], [7.386, 8.302, 9.189], [1.881, 4.002, 9.628], [7.885, 8.828, 11.721], [5.408, 3.419, 7.744], [9.9, 5.67, 8.446], [4.516, 9.09, 13.179], [6.523, 5.128, 11.585], [10.489, 1.35, 7.728], [3.357, 1.663, 6.448], [1.866, 5.176, 10.739], [8.288, 2.269, 6.808], [1.131, 4.61, 12.072], [3.349, 5.679, 11.137], [10.805, 3.805, 20.483], [7.741, 7.698, 10.622], [9.252, 4.658, 5.958], [2.946, 2.609, 7.729], [0.332, 9.541, 6.297], [2.955, 5.495, 13.742], [2.288, 4.052, 8.057], [7.985, 3.82, 6.49], [8.599, 2.178, 9.444], [8.82, 1.416, 10.879], [4.647, 9.438, 7.529], [2.779, 10.244, 9.636], [0.233, 6.815, 6.275], [1.908, 10.267, 8.247], [6.268, 4.406, 8.733], [8.918, 1.454, 8.047], [4.84, 5.424, 6.126], [1.42, 4.972, 13.639], [10.433, 8.205, 8.524], [4.272, 7.537, 12.831], [6.456, 4.094, 10.318], [7.622, 9.087, 7.804], [9.15, 6.937, 10.567], [4.16, 0.255, 6.676], [5.475, 5.844, 8.7], [0.55, 9.948, 11.531], [4.175, 7.852, 7.282], [10.364, 5.351, 6.914], [8.543, 8.26, 6.751], [1.026, 4.237, 7.056], [3.978, 5.981, 12.598], [0.335, 6.062, 14.128], [4.233, 2.712, 5.532], [5.185, 9.245, 14.644], [5.255, 3.833, 6.147], [7.863, 4.8, 12.487], [7.08, 0.519, 24.192], [5.077, 2.183, 19.694], [7.084, 4.018, 24.202], [1.829, 0.517, 24.193], [5.208, 0.481, 20.732], [3.125, 9.259, 23.824], [0.831, 8.855, 15.159], [6.82, 5.696, 20.014], [9.851, 2.266, 22.433], [4.08, 5.961, 17.275], [4.875, 1.373, 15.579], [7.485, 10.252, 13.796], [9.522, 7.518, 24.245], [7.129, 5.765, 22.241], [4.725, 9.969, 16.587], [3.098, 2.887, 19.314], [7.125, 9.268, 22.235], [2.904, 4.356, 17.798], [1.582, 0.398, 18.364], [4.924, 8.334, 17.852], [3.571, 3.449, 16.064], [7.13, 2.275, 22.239], [8.437, 4.482, 20.067], [8.647, 2.641, 20.443], [1.877, 5.763, 22.241], [3.127, 2.262, 23.826], [7.081, 7.52, 24.194], [8.326, 8.692, 20.468], [5.723, 4.003, 20.554], [8.377, 9.265, 23.819], [4.597, 9.261, 22.433], [0.463, 0.516, 22.719], [8.378, 2.264, 23.823], [6.752, 5.787, 18.068], [8.378, 5.765, 23.826], [3.126, 5.76, 23.828], [0.462, 7.515, 22.72], [4.271, 7.512, 24.251], [1.167, 2.102, 19.325], [4.275, 4.011, 24.253], [8.531, 6.879, 19.857], [5.712, 7.513, 22.723], [10.81, 7.608, 20.593], [4.6, 5.763, 22.44], [10.407, 5.718, 19.652], [1.829, 7.512, 24.196], [0.466, 4.016, 22.723], [1.116, 3.313, 17.535], [1.12, 9.358, 19.798], [9.522, 0.513, 24.244], [9.849, 9.267, 22.427], [1.91, 5.834, 18.957], [4.27, 0.507, 24.246], [1.88, 2.272, 22.239], [9.511, 9.787, 19.406], [0.71, 0.656, 20.703], [9.775, 0.034, 16.79], [2.84, 7.571, 17.847], [5.716, 4.015, 22.727], [7.076, 9.564, 19.236], [8.267, 0.418, 18.057], [3.237, 2.112, 13.185], [4.602, 2.265, 22.439], [1.876, 9.263, 22.237], [9.525, 4.014, 24.246], [5.711, 0.513, 22.721], [1.252, 3.643, 14.57], [5.048, 9.248, 19.659], [1.833, 4.015, 24.201], [5.941, 7.548, 20.572], [9.85, 5.765, 22.437], [0.975, 8.443, 17.957], [1.006, 10.023, 16.638], [7.216, 8.928, 15.104], [1.686, 5.577, 16.445], [6.965, 9.887, 16.614], [5.507, 9.73, 12.073], [9.87, 5.38, 17.764], [5.781, 2.778, 16.286], [4.764, 0.507, 18.316], [9.61, 1.922, 18.88], [8.762, 8.041, 14.778], [6.097, 4.404, 15.551], [5.824, 6.002, 16.594], [3.061, 8.612, 19.615], [7.157, 1.793, 19.425], [9.213, 3.825, 14.947], [5.312, 5.055, 12.633], [10.389, 7.908, 14.07], [1.87, 0.986, 15.674], [3.192, 9.97, 13.03], [8.422, 3.356, 13.468], [2.635, 2.37, 14.932], [10.76, 4.587, 16.428], [2.952, 9.119, 16.524], [6.408, 7.252, 15.532], [7.033, 2.511, 13.905]]}, "run_times": ["melt and quench of 2 cells with the learned potential PET-MAD, 64 runs (170 atoms): 2,052 to 5,872 s each on 4 vCPUs (AMD EPYC, Intel Xeon).", "r²SCAN relaxation, 127 runs (170 atoms): 117 to 719 s each on 16 vCPUs (AMD EPYC, Intel Xeon).", "HSE06 single point, 4 runs (170 atoms): 478 to 1,026 s each on 16 vCPUs (AMD EPYC, Intel Xeon)."]}